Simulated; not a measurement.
{"formula": "Cu3TiCl2F6", "space_group": "P-1", "property": "relaxed structure and formation energy", "method": {"name": "r²SCAN+U (U = 3 eV on Cu and 1.4 eV on Ti)", "program": "dft", "known_error": "On oxides, oxysalts and halides of mono- and divalent Cu in our tests, each left out of the fit of its elements' energies, it missed measured formation enthalpies by 0.02 eV per atom on average. Its competing phases and elements may have used any of our builds. Put on one zero, their energies agreed within 0.13 meV per atom in nine of ten, but about one magnetic run in fifty ended in another state."}, "notes": ["The hull is built from a list of measured and predicted phases of these elements, in the same method. Most of those were relaxed by a learned potential and then loosely by DFT, which in a few left the potential's cell as it was.", "The energies of the metals with a U, and of O₂, F₂ and Cl₂, each have a shift that is fitted to measured formation enthalpies.", "In our tests on fluorides of Cr and Co, the method favoured the metal's higher valence by about 0.2 eV per metal atom, which bears on the energy above the hull.", "A label such as Cu1 counts that element's sites, in the structure's order.", "The formation energy is relative to Cu's fitted energy, Ti's fitted energy, Cl₂'s fitted energy and F₂'s fitted energy.", "Our list of phases has no other structure of this formula, so none was compared.", "Its gap is called direct or indirect in the zone of the magnetic cell, which is twice as large as the crystal's primitive cell and folds its bands.", "In our tests on five chlorides and bromides, the gap in r²SCAN with a U was up to 1.5 eV too narrow. We have tested no fluoride, whose gap may be several eV too narrow.", "r²SCAN+U can choose the wrong magnetic order, or give one to a crystal that really has none.", "With a U, an order of the d orbitals can distort a crystal far more than it really does."], "caution": "Some of these results are doubtful; see the notes after them.", "values": {"formation_energy_eV_per_atom": -2.159, "energy_above_hull_meV_per_atom": 60, "band_gap_eV": 0.17, "gap_is_direct": false, "least_direct_gap_eV": 0.27, "density_g_per_cm3": 3.35, "volume_Å3_per_atom": 17.47, "magnetic_order": "antiferromagnetic", "kind_of_order_is_decided_in_this_method": false, "net_moment_μB_per_formula_unit": 0.0, "dimensions_of_bonding": 3, "is_polar": false, "nearest_neighbours_Å": {"Ti–F": 1.82, "Cu–F": 1.91, "Cu–Cl": 2.17}, "neighbours": {"Cu1 and Cu2": "2 Cl at 2.17 Å (180° apart), 2 F at 2.56 to 2.58 Å and 2 Cu at 2.64 Å", "Cu3": "4 F at 1.91 Å and 2 Cl at 2.72 Å [CuF₄Cl₂ octahedron, angles 85 to 95°]", "Ti": "6 F (2 at 1.82 and 4 at 1.90 Å) [TiF₆ octahedron]", "Cl": "3 Cu (2 at 2.17 and 1 at 2.72 Å, the nearest two 75° apart)", "F1": "1 Ti at 1.82 Å and 2 Cu at 2.56 and 2.58 Å", "F2 and F3": "1 Ti at 1.90 Å and 1 Cu at 1.91 Å (Ti–F–Cu 151°)"}, "shortest_distances_of_other_pairs_Å": {"Cu–Ti": 3.69}, "lowest_mixture_of_other_formulas": [{"formula": "CuTiF6", "space_group": "P-1", "share_of_atoms": 0.667, "formation_energy_eV_per_atom": -2.969, "structure_is_from": "the Materials Project"}, {"formula": "CuCl", "space_group": "F-43m", "share_of_atoms": 0.333, "formation_energy_eV_per_atom": -0.719, "structure_is_from": "the Materials Project"}], "energy_above_that_mixture_meV_per_atom": 60}, "structure": {"cell": {"a": 5.159, "b": 5.287, "c": 8.386, "alpha": 72.9, "beta": 74.23, "gamma": 89.98}, "sites": [["Cu", "1a", 0, 0, 0], ["Cu", "1c", 0, 0.5, 0], ["Cu", "1f", 0.5, 0, 0.5], ["Ti", "1g", 0, 0.5, 0.5], ["Cl", "2i", 0.316, 0.819, 0.8528], ["F", "2i", 0.0407, 0.6205, 0.2665], ["F", "2i", 0.2057, 0.2101, 0.4695], ["F", "2i", 0.3201, 0.7101, 0.4683]], "relaxed_in": "r²SCAN+U (U = 3 eV on Cu and 1.4 eV on Ti)", "before_relaxation": {"source": "a calculated one from the Alexandria database", "space_group": "C2/m", "cell": {"a": 14.353, "b": 5.634, "c": 4.872, "beta": 93.88}, "sites": [["Cu", "2a", 0, 0, 0], ["Cu", "4f", 0.25, 0.25, 0.5], ["Ti", "2d", 0, 0.5, 0.5], ["Cl", "4i", 0.2005, 0, 0.1875], ["F", "4i", 0.383, 0, 0.6463], ["F", "8j", 0.0423, 0.2553, 0.7515]]}}, "notes_on_the_results": {"notes": ["DFT reaches this structure both by itself and after a learned potential has taken the relaxation's first steps. No distortion of lower symmetry was looked for, except any that an order of spins or orbitals brings, so the crystal may be unstable against one.", "The crystal's relaxation began in space group C2/m with 12 atoms in the primitive cell, and didn't keep that symmetry.", "Through their 2 Cl and 2 F, Cu1 and Cu2 each share edges with 2 Cu, and corners with 2 Cu (Cu–Cl–Cu 122 to 125°) and 2 Ti. Through its 2 Cl and 4 F, Cu3 shares corners with 4 Cu (Cu–Cl–Cu 122 to 125°) and 4 Ti. Through its 6 F, Ti shares corners with 8 Cu.", "The magnetic order is undecided, since the lowest states are too close to rank with confidence.", "Occupations of the d shells' natural orbitals, out of 1 for each spin, with U = 3 eV on Cu and 1.4 eV on Ti: Cu3, majority 0.99 × 5 and minority 1.00 × 2, 0.99 × 2, 0.19; Cu2, 1.00 × 3, 0.99, 0.94 in both spins; Cu1, 1.00 × 3, 0.99, 0.94 in both spins; Ti, 0.27, 0.23, 0.17 × 2, 0.13 in both spins.", "The electrons with a U may settle in several states, and this is the lowest that a search found in this cell. The orbitals with a U have less symmetry than the starting structure, and the atoms were free to follow."]}, "run_times": {"relaxation_and_ground_state": ["The learned potential PET-MAD, first guess at the structure, which DFT may not use (12 atoms): 12 s on 4 vCPUs (Intel Xeon).", "r²SCAN+U single point, 23 runs (12 atoms): from 11 s (90 k-points, light settings) to 37 s (48 k-points, spin-polarised) on 4 vCPUs (Intel Xeon), summing to 8.1 min.", "r²SCAN+U single point, 50 runs (spin-polarised): from 6 s (12 atoms, 120 k-points, light settings) to 3.0 min (24 atoms, 240 k-points) on 16 vCPUs, summing to 26 min.", "r²SCAN+U search for the lowest filling of the orbitals, 4 runs (spin-polarised, light settings): from 53 s (24 atoms, 8 k-points) to 67 s (12 atoms, 15 k-points) on 4 vCPUs (Intel Xeon), summing to 3.9 min.", "r²SCAN+U relaxation, 9 runs (spin-polarised): from 16 s (12 atoms, 72 k-points, 6 steps) to 8.9 min (24 atoms, 100 k-points, 14 steps) on 16 vCPUs (Intel Xeon), summing to 18 min.", "r²SCAN+U single point with band energies, 3 runs (24 atoms, 112 k-points, spin-polarised): from 51 s (bands at 15 k-points) to 2.2 min (bands at 179 k-points) on 16 vCPUs (Intel Xeon), summing to 4.1 min.", "Together these used 14 vCPU-hours."]}}